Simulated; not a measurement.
{"formula": "MgTi2Pt3", "space_group": "P4/mmm", "property": "magnetic ground state among collinear orders", "method": {"name": "r²SCAN", "program": "dft", "known_error": "On metals with no moment on V to Ni or in an f shell in our tests, it told rightly whether a magnet has a net moment or is an antiferromagnet in 4 of 7, gave moments to 7 of 18 that have no magnetic order, and made weak magnets' moments several times too large. Its competing phases and elements may have used any of our builds. Put on one zero, their energies agreed within 0.13 meV per atom in nine of ten, but about one magnetic run in fifty ended in another state."}, "notes": ["The moments are spins alone, and a site's is that within a sphere whose radius is about 0.4 of its atom's shortest bond.", "The values with spin–orbit coupling rest on a further run, with no atom moved and the spins started along c. All the others leave it out.", "r²SCAN can give a metal moments that are too large, or that the real one lacks, and can choose the wrong order."], "caution": "Some of these results are doubtful; see the notes after them.", "structure": {"cell": {"a": 2.86, "c": 11.32}, "sites": [["Mg", "1a", 0, 0, 0], ["Ti", "2g", 0, 0, 0.3305], ["Pt", "1d", 0.5, 0.5, 0.5], ["Pt", "2h", 0.5, 0.5, 0.1685]], "relaxed_in": "r²SCAN", "starting_structure": "a calculated one from the Alexandria database"}, "values": {"magnetic_order": "antiferromagnetic", "kind_of_order_is_decided_in_this_method": true, "net_moment_μB_per_formula_unit": 0.0, "site_moments_μB": {"Ti": [0.61, -0.61]}, "with_spin_orbit": {"sizes_of_spin_moments_μB": {"Ti": 0.57}}, "without_it_on_the_same_k_points": {"sizes_of_spin_moments_μB": {"Ti": 0.59}}, "list_of_orders": [{"order": "the ground state's order (spins opposed in none of the Ti–Ti pairs at 2.86 Å, all at 3.84 Å and all at 7.48 Å)", "energy_meV_per_magnetic_atom": -8.6}, {"order": "spins opposed in none of the Ti–Ti pairs at 2.86 Å, all at 3.84 Å and none at 7.48 Å", "energy_meV_per_magnetic_atom": -6.4}, {"order": "spins opposed in none of the Ti–Ti pairs at 2.86 Å, none at 3.84 Å and all at 7.48 Å", "energy_meV_per_magnetic_atom": -1.2}, {"order": "parallel spins", "energy_meV_per_magnetic_atom": 0}]}, "ground_state": {"method": "r²SCAN", "program": "dft", "energy_above_hull_meV_per_atom": 10}, "notes_on_the_results": {"notes": ["By their coarse meshes of k-points, the list's energies can be several meV off.", "Spins are parallel out to 2.86 Å, and opposed in all of the Ti–Ti pairs at 3.84 Å and in none at 4.04 Å. The spins form alternating (001) layers, 3.8 to 7.5 Å apart.", "This is the lowest state found from 18 collinear starts. The list's distances and energies, per Ti, are from rougher runs with fewer k-points, on the structure relaxed from parallel spins. With the full k-points, and relaxed only where that promised a gain, this state lies 7.3 meV per Ti below parallel spins. Relaxing this order promised next to no gain, so its structure is the one to which the parallel start relaxed. The list leaves out further states, from +37 up."]}}